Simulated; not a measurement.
{"formula": "K3Y3TeS8", "space_group": "R-3m", "property": "spin–orbit splittings at the band edges", "method": {"name": "r²SCAN with spin–orbit coupling", "program": "dft", "known_error": "In our tests on 11 semiconductors with no atom heavier than tellurium, r²SCAN's split-off energies were typically 5% under the measured ones (in Carrier and Wei, arXiv:cond-mat/0403409), while its gaps are usually too narrow, and its spin splittings have had only one test against measurement (Sakano et al., arXiv:1205.3005)."}, "notes": ["The bands, and so the gap, were made self-consistent with spin–orbit coupling, with no atom moved.", "The crystal has an inversion, which with time reversal keeps every level twofold, so no band's spins are split.", "Coordinates of k are in the reciprocal axes of the conventional cell.", "The remaining notes are on the crystal's structure and ground state.", "The gap in r²SCAN+rVV10 is typically 20 to 30% too narrow, by our tests."], "values": {"r²SCAN_gap_without_the_coupling_eV": 2.12, "r²SCAN_gap_with_the_coupling_eV": 2.05, "valence_top_at": "near k = (0.26, 0.37, 1.01)", "conduction_bottom_at": "zone-boundary point k = (0.5, 0, 0.5)", "valence_spin_splitting_meV": 0, "valence_spin_splitting_coefficient_α_eV_Å": 0, "conduction_spin_splitting_meV": 0, "conduction_spin_splitting_coefficient_α_eV_Å": 0}, "structure": {"cell": {"a": 7.959, "c": 22.087}, "sites": [["K", "9d", 0.5, 0, 0.5], ["Y", "9e", 0.5, 0, 0], ["Te", "3a", 0, 0, 0], ["S", "6c", 0, 0, 0.2658], ["S", "18h", 0.1627, 0.8373, 0.0666]], "relaxed_in": "r²SCAN+rVV10", "starting_structure": "a calculated one from the Alexandria database"}, "ground_state": {"method": "r²SCAN+rVV10", "program": "dft", "energy_above_hull_meV_per_atom": 12, "magnetic_order": "none"}, "notes_on_the_results": {"notes": ["Without the coupling, neither edge is a threefold level that lies clear of the other bands, so no split-off energy is given."]}, "run_times": {"this_property": ["r²SCAN single point, 2 runs (15 atoms): 6 s (25 k-points) and 17 s (100 k-points) on 4 vCPUs (Intel Xeon).", "r²SCAN single point with band energies (15 atoms, 25 k-points, bands at 39 k-points): 14 s on 16 vCPUs (AMD EPYC).", "r²SCAN single point with band energies, 3 runs (15 atoms, 25 k-points): from 12 s (bands at 21 k-points) to 17 s (bands at 34 k-points) on 4 vCPUs (Intel Xeon), summing to 43 s.", "r²SCAN+SOC single point with band energies (15 atoms, 25 k-points, with a search for the band edges over many further k-points): 19 s on 16 vCPUs (Intel Xeon).", "Together these used 13 vCPU-minutes."]}}